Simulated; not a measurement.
{"material": "GaN with Be on 8.33% of the cation sites and Hf on 8.33% of the cation sites, stress-free", "wanted": "its permittivity, stiffness and piezoelectric constants", "series": ["GaN with 4 X on cation sites and 4 Hf on cation sites, in a cell of 48 formula units, stress-free: the element X changes", "GaN with 4 Be on cation sites and 4 X on cation sites, in a cell of 48 formula units, stress-free: the element X changes", "GaN with n Be on cation sites and n Hf on cation sites, in a cell of 48 formula units, stress-free: the number n changes"], "method": "Plane-wave PAW DFT in our DFT code, at 0 K, in a neutral periodic cell of 48 formula units, Ga40Be4Hf4N48, with a smooth cutoff centred at 570 eV (510 in HSE06). Structures were searched with the learned potential PET-MAD, and relaxed on the forces of r²SCAN+rVV10. The cations are in one fixed quasi-random arrangement. The cell's a and c are relaxed, and it keeps its hexagonal shape. Values in r²SCAN, PBEsol, LDA and HSE06 are each relaxed again in that functional, on its own lattice. Gaps are between the last filled and the first empty level on four k-points that include Γ, after a search for lower electronic states. Optical permittivities and Born charges are by perturbation theory, on k-points that our DFT code refines. The ions' harmonic response, the stiffness and the Berry phases are by finite differences on a shifted 2×2×2 k-mesh, and in HSE06 on those four points.", "definitions": "Permittivities are relative and at fixed strain, stiffnesses are at fixed field, and piezoelectric constants are the proper ones. All are those of one domain, with no part from moving walls, hopping defects or a change of phase. Axis 3 is c, from a cation to the anion that it bonds along c, and the tensors are averaged about it. d33f = e33/C33 and e31f = e31 − e33·C13/C33 are a clamped film's, kt² = e33²/(e33² + ε₀·ε33·C33), and the sound speed is the longitudinal one at open circuit. The effective polar frequency is that at which one vibration with all the Born charges' strength would give the ions' part of the permittivity. The shifts are means along axis 3, for a field or a strain along it, and linearity is tested only there. Coordinations are Hoppe's effective ones.", "known_errors": ["Mean errors of r²SCAN+rVV10 against measurements at room temperature, with marks that were set beforehand: undoped wurtzites' stiffness, 5% on 15 values (mark 10%); undoped wurtzites' piezoelectric constants, 17% on 6 values (mark 20%); undoped wurtzites' static permittivity, 8% on 5 values (mark 15%); d33 in wurtzite alloys other than AlScN, 57% on 4 values (mark 30%), which misses; their gain in d33, 37% on 6 changes with doping (mark 50%); wurtzites' optical permittivity, 12% on 11 values (mark 10%) and 37% on 5 changes with doping (mark 50%), which misses.", "For GaN alone, the sizes were off by these amounts: static permittivity +0 to +1% (2 values); stiffness −2 to +5% (5 values); optical permittivity +1% (1 value).", "Most alloys' measured values are films' or resonators', and laboratories differ by up to about half, so that error may not all be the method's. Strained films, GaN's piezoelectric constants and hosts other than AlN, GaN and ZnO weren't checked against measurements.", "Against denser k-meshes, in three alloys, the semilocal permittivities, stiffnesses and e33 moved by 0.2% at most, and the shears' e by under 2%.", "In 8 polar cells VASP, along our DFT code's patterns of shifts, differed on average by 12.6% in the ions' part of ε33, 1.2% in e33 and 0.3% in C33.", "In 12 nitride alloys, the standard deviation between two or three quasi-random arrangements was 0 to 8% in e33, 1 to 12% in d33f and 0 to 5% in ε33."], "phases": {"wurtzite": {"static_permittivity_33": {"r²SCAN+rVV10": 11.9, "r²SCAN": 11.99, "PBEsol": 12.55, "LDA": 12.1, "HSE06": 11.75}, "static_permittivity_11": {"r²SCAN+rVV10": 10.16, "r²SCAN": 10.24, "PBEsol": 10.72, "LDA": 10.35, "HSE06": 9.92}, "optical_permittivity_33": {"r²SCAN+rVV10": 5.75, "r²SCAN": 5.73, "PBEsol": 6.28, "LDA": 6.12, "HSE06": 5.41}, "optical_permittivity_11": {"r²SCAN+rVV10": 5.55, "r²SCAN": 5.54, "PBEsol": 6.04, "LDA": 5.89, "HSE06": 5.24}, "e33_C_per_m2": {"r²SCAN+rVV10": 0.98, "r²SCAN": 0.9, "PBEsol": 0.94, "LDA": 1.02, "HSE06": 0.97}, "e31_C_per_m2": {"r²SCAN+rVV10": -0.44, "r²SCAN": -0.4, "PBEsol": -0.43, "LDA": -0.47, "HSE06": -0.41}, "e15_C_per_m2": {"r²SCAN+rVV10": -0.27, "r²SCAN": -0.24, "PBEsol": -0.26, "LDA": -0.29, "HSE06": -0.25}, "d33_pm_per_V": {"r²SCAN+rVV10": 4.0, "r²SCAN": 3.6, "PBEsol": 4.0, "LDA": 4.1, "HSE06": 3.9}, "d31_pm_per_V": {"r²SCAN+rVV10": -1.8, "r²SCAN": -1.7, "PBEsol": -1.9, "LDA": -2.0, "HSE06": -1.8}, "d15_pm_per_V": {"r²SCAN+rVV10": -3.0, "r²SCAN": -2.6, "PBEsol": -3.1, "LDA": -3.3, "HSE06": -2.7}, "d33f_pm_per_V": {"r²SCAN+rVV10": 2.81, "r²SCAN": 2.6, "PBEsol": 2.84, "LDA": 2.87, "HSE06": 2.81}, "e31f_C_per_m2": {"r²SCAN+rVV10": -0.74, "r²SCAN": -0.67, "PBEsol": -0.72, "LDA": -0.79, "HSE06": -0.71}, "thickness_coupling_kt2_percent": {"r²SCAN+rVV10": 2.6, "r²SCAN": 2.2, "PBEsol": 2.3, "LDA": 2.6, "HSE06": 2.6}, "C33_GPa": {"r²SCAN+rVV10": 350, "r²SCAN": 346, "PBEsol": 332, "LDA": 354, "HSE06": 345}, "C11_GPa": {"r²SCAN+rVV10": 337, "r²SCAN": 334, "PBEsol": 319, "LDA": 338, "HSE06": 339}, "C12_GPa": {"r²SCAN+rVV10": 134, "r²SCAN": 130, "PBEsol": 127, "LDA": 136, "HSE06": 131}, "C13_GPa": {"r²SCAN+rVV10": 109, "r²SCAN": 105, "PBEsol": 104, "LDA": 112, "HSE06": 107}, "C44_GPa": {"r²SCAN+rVV10": 89, "r²SCAN": 90, "PBEsol": 83, "LDA": 87, "HSE06": 92}, "sound_speed_along_c_km_per_s": {"r²SCAN+rVV10": 7.46, "r²SCAN": 7.43, "PBEsol": 7.27, "LDA": 7.42, "HSE06": 7.44}, "gap_eV": {"r²SCAN+rVV10": 2.4, "r²SCAN": 2.4, "PBEsol": 1.93, "LDA": 2.13, "HSE06": 3.21}, "lattice_constants_A": {"r²SCAN+rVV10": [3.185, 5.146], "r²SCAN": [3.192, 5.158], "PBEsol": [3.189, 5.155], "LDA": [3.159, 5.111], "HSE06": [3.194, 5.149]}, "what_explains_them_in_r²SCAN+rVV10": {"c_over_a": 1.616, "mean_u": 0.3789, "least_and_most_buckling_of_a_column_A": [0.54, 0.71], "volume_per_cation_site_A3": 22.6, "density_g_per_cm3": 6.445, "by_element": {"Ga": {"coordination": 4.0, "bond_A": 1.947, "bader_charge_e": 1.66, "born_charge_11_33_e": [2.65, 2.79], "shift_against_N_pm_per_MV_per_cm": 0.26, "shift_against_N_pm_per_percent_of_strain": 0.85}, "Be": {"coordination": 4.0, "bond_A": 1.828, "bader_charge_e": 1.73, "born_charge_11_33_e": [1.87, 2.01], "shift_against_N_pm_per_MV_per_cm": 0.3, "shift_against_N_pm_per_percent_of_strain": -0.04}, "Hf": {"coordination": 4.0, "bond_A": 2.03, "bader_charge_e": 2.32, "born_charge_11_33_e": [3.53, 3.98], "shift_against_N_pm_per_MV_per_cm": 0.34, "shift_against_N_pm_per_percent_of_strain": 2.14}, "N": {"coordination": 4.0, "bond_A": 1.942, "bader_charge_e": -1.72, "born_charge_11_33_e": [-2.66, -2.83]}}, "effective_polar_frequency_11_33_per_cm": [546, 503], "ions'_part_of_the_permittivity_33": {"linear": 6.15, "between fields of ±1 MV/cm": 6.15}, "with_the_ions_clamped": {"e33_C_per_m2": -0.89, "C33_GPa": 443}, "ions'_part_of_e33_C_per_m2": {"linear": 1.87, "between strains of ±0.5%": 1.87}}}}, "changes": {"from": "GaN, stress-free", "the wurtzite phase's static permittivity along c": {"r²SCAN+rVV10": 1.36, "r²SCAN": 1.36, "PBEsol": 1.36, "LDA": 1.4, "HSE06": 1.47, "methods_agree_on_the_sign": "yes"}, "the wurtzite phase's e33, in C/m²": {"r²SCAN+rVV10": 0.19, "r²SCAN": 0.17, "PBEsol": 0.19, "LDA": 0.21, "HSE06": 0.2, "methods_agree_on_the_sign": "yes"}, "the wurtzite phase's d33 with its plane clamped, in pm/V": {"r²SCAN+rVV10": 0.85, "r²SCAN": 0.78, "PBEsol": 0.88, "LDA": 0.89, "HSE06": 0.89, "methods_agree_on_the_sign": "yes"}, "the wurtzite phase's thickness coupling kt², in %": {"r²SCAN+rVV10": 1.0, "r²SCAN": 0.8, "PBEsol": 0.8, "LDA": 0.9, "HSE06": 1.0, "methods_agree_on_the_sign": "yes"}, "the wurtzite phase's C33, in GPa": {"r²SCAN+rVV10": -54, "r²SCAN": -53, "PBEsol": -50, "LDA": -55, "HSE06": -56, "methods_agree_on_the_sign": "yes"}}, "r²SCAN+rVV10_structure_of_the_wurtzite_phase": {"cell_A": [[9.555, 0.0, 0.0], [0.0, 11.033, 0.0], [0.0, 0.0, 10.293]], "fractional_positions": {"Ga": "0.9975 0.9984 0.9975; 0.1680 0.2476 0.9989; 0.0031 0.1616 0.2515; 0.1692 0.4109 0.2489; 0.0028 0.9980 0.5020; 0.1689 0.2405 0.5024; 0.0017 0.1646 0.7502; 0.1707 0.4170 0.7522; 0.0027 0.5022 0.9950; 0.1663 0.7537 0.9886; 0.0019 0.6729 0.2536; 0.1677 0.9238 0.2564; 0.9996 0.5011 0.5061; 0.1679 0.7597 0.5094; 0.0039 0.6687 0.7490; 0.1739 0.9171 0.7454; 0.3379 0.0009 0.9974; 0.5021 0.2454 0.9942; 0.3335 0.1636 0.2555; 0.4968 0.4055 0.2486; 0.4999 0.2414 0.5070; 0.3367 0.1665 0.7460; 0.3385 0.4979 0.9824; 0.4993 0.7592 0.9840; 0.4993 0.9289 0.2530; 0.4958 0.7624 0.5124; 0.4964 0.9198 0.7499; 0.8299 0.2397 0.9940; 0.6638 0.1583 0.2467; 0.6628 0.9993 0.5006; 0.8322 0.2444 0.5054; 0.6614 0.1661 0.7543; 0.8299 0.4149 0.7528; 0.6609 0.4968 0.9859; 0.8331 0.7569 0.9930; 0.8319 0.9240 0.2469; 0.6662 0.4970 0.5134; 0.8346 0.7538 0.5064; 0.6592 0.6644 0.7500; 0.8293 0.9197 0.7550", "Be": "0.3340 0.0019 0.5038; 0.5018 0.4133 0.7557; 0.3349 0.6678 0.7558; 0.6650 0.0001 0.9985", "Hf": "0.3284 0.6684 0.2378; 0.3371 0.5000 0.5128; 0.8354 0.4121 0.2451; 0.6662 0.6715 0.2485", "N": "0.0016 0.9997 0.1883; 0.1664 0.2475 0.1898; 0.9987 0.1654 0.4397; 0.1629 0.4127 0.4398; 0.9997 0.9976 0.6901; 0.1665 0.2508 0.6895; 0.0016 0.1656 0.9388; 0.1660 0.4154 0.9405; 0.0091 0.5058 0.1883; 0.1572 0.7594 0.1832; 0.0020 0.6683 0.4422; 0.1758 0.9228 0.4441; 0.9990 0.4993 0.6928; 0.1777 0.7445 0.6954; 0.9983 0.6682 0.9383; 0.1678 0.9196 0.9359; 0.3314 0.0015 0.1866; 0.4996 0.2446 0.1866; 0.3345 0.1576 0.4433; 0.5072 0.4112 0.4370; 0.3347 0.0023 0.6772; 0.5004 0.2601 0.6935; 0.3325 0.1666 0.9365; 0.5012 0.4110 0.9283; 0.3348 0.4906 0.1837; 0.4986 0.7619 0.1814; 0.3337 0.6730 0.4365; 0.4910 0.9231 0.4415; 0.3416 0.5048 0.7062; 0.4888 0.7468 0.6980; 0.3337 0.6682 0.9369; 0.5094 0.9255 0.9392; 0.6657 0.9978 0.1782; 0.8343 0.2391 0.1862; 0.6676 0.1656 0.4368; 0.8330 0.4164 0.4436; 0.6654 0.0006 0.6870; 0.8328 0.2482 0.6925; 0.6656 0.1548 0.9423; 0.8344 0.4137 0.9459; 0.6581 0.4969 0.1831; 0.8404 0.7545 0.1861; 0.6636 0.6668 0.4472; 0.8327 0.9167 0.4371; 0.6576 0.4942 0.6986; 0.8312 0.7497 0.6931; 0.6666 0.6669 0.9426; 0.8237 0.9232 0.9432"}}, "run_times": ["one phase's search with PET-MAD, and its r²SCAN+rVV10 relaxations in our DFT code, 2 runs (96 atoms): 93 to 125 s each on 8 vCPUs (AMD EPYC, Intel Xeon).", "r²SCAN+rVV10 relaxations and responses to fields and strains, for 1 phase, in our DFT code (96 atoms): 4,129 s on 16 vCPUs (Intel Xeon).", "the phases relaxed again in r²SCAN, in our DFT code, with steps from PET-MAD (96 atoms): 55 s on 8 vCPUs (Intel Xeon).", "r²SCAN relaxations and responses to fields and strains, for 1 phase, in our DFT code (96 atoms): 4,315 s on 16 vCPUs (Intel Xeon).", "the phases relaxed again in PBEsol, in our DFT code, with steps from PET-MAD (96 atoms): 34 s on 8 vCPUs (Intel Xeon).", "PBEsol relaxations and responses to fields and strains, for 1 phase, in our DFT code (96 atoms): 1,486 s on 16 vCPUs (AMD EPYC).", "the phases relaxed again in LDA, in our DFT code, with steps from PET-MAD (96 atoms): 59 s on 8 vCPUs (Intel Xeon).", "LDA relaxations and responses to fields and strains, for 1 phase, in our DFT code (96 atoms): 4,694 s on 16 vCPUs (Intel Xeon).", "HSE06 relaxations and responses to fields and strains, for 1 phase, in our DFT code (96 atoms): 224 s on one H100."]}